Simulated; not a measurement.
{"series": "H₂ splitting across B–N in amorphous films", "what_changes": "the film", "about": "These values are gathered from the members' own records, and the series may have further members that aren't given here. A pair of members is compared in the methods that have both. The methods disagree on it if two put it in opposite orders, each by more than any stated margin, and it's otherwise too close to tell if one is within that margin. Signs are counted likewise. A percentage is null where the mean size is within the margin. Agreement between methods doesn't show that they're right.", "quantities": [{"quantity": "the lowest top over the free gas, in eV", "methods_and_checks": ["Plane-wave PAW DFT in VASP 6.6.1, at Γ, in periodic amorphous cells with no surface, which a learned potential quenched or annealed and DFT relaxed. The learned potential PET-MAD searched the bonds, and r²SCAN+rVV10 repeated a few. The other methods are single points at its structures. A molecule H–Y splits across a bond M–X, to give M–Y and X–H. It reacts, with no second one to help it, and energies have no zero-point term. A top is a path's highest saddle, and its barrier counts from the lowest minimum found before it, inside the film. A lowest value is among the few bonds that DFT repeated, and a typical one is a mean over about three near the potential's median. Energies over the free gas include the strain of making room in a cell of fixed volume, which a surface would spare, and which can outweigh the bonds' own energies in a dense film or for a large molecule. At a metal, Y usually ends among several cations, of which M is only one and needn't be the nearest, so a film's different bonds can give much the same products. In a silicate X may have no second Si, so that the reaction there cuts no bridge between two Si. These reactions missed our thin check against measurements: the lowest energies of reaction were about 1.1 eV (530%) too low, the measured ones lay between our lowest and typical ones, and one of three orders was wrong. In small molecules all four functionals put such tops about 0.2 eV (15%) under CCSD(T)'s, so their agreement doesn't bound the error. A typical value is also unsure by about 0.2 eV (11 to 27%), from the choice of bonds. In films with a metal, a harder search moved values by up to 0.4 eV (about half their size), and a large molecule's typical ones by far more."], "members": [{"member": "amorphous SiBCN with 8% H", "r²SCAN+rVV10": 0.64, "r²SCAN": 0.75, "rev-vdW-DF2": 0.66, "PBE0-D3(BJ)": 0.63}, {"member": "amorphous sp²-bonded BN", "r²SCAN+rVV10": 0.19, "r²SCAN": 0.3, "rev-vdW-DF2": 0.18, "PBE0-D3(BJ)": 0.12}], "agreement": {"margin": 0.1, "all methods": {"on_each_member's_sign": {"agree": 2, "disagree": 0}, "on_each_pair's_order": {"agree": 1, "disagree": 0}}, "r²SCAN against r²SCAN+rVV10": {"on_each_member's_sign": {"agree": 2, "disagree": 0}, "on_each_pair's_order": {"agree": 1, "disagree": 0}, "mean_difference": 0.11, "mean_absolute_difference_as_percent_of_the_mean_size": 26.5, "mean_absolute_difference_in_changes_between_members_as_percent_of_their_mean_size": 0.0}, "rev-vdW-DF2 against r²SCAN+rVV10": {"on_each_member's_sign": {"agree": 2, "disagree": 0}, "on_each_pair's_order": {"agree": 1, "disagree": 0}, "mean_difference": 0.005, "mean_absolute_difference_as_percent_of_the_mean_size": 3.6, "mean_absolute_difference_in_changes_between_members_as_percent_of_their_mean_size": 6.7}, "PBE0-D3(BJ) against r²SCAN+rVV10": {"on_each_member's_sign": {"agree": 2, "disagree": 0}, "on_each_pair's_order": {"agree": 1, "disagree": 0}, "mean_difference": -0.04, "mean_absolute_difference_as_percent_of_the_mean_size": 9.6, "mean_absolute_difference_in_changes_between_members_as_percent_of_their_mean_size": 13.3}}}, {"quantity": "the barrier at the bond with the lowest top, in eV", "methods_and_checks": ["Plane-wave PAW DFT in VASP 6.6.1, at Γ, in periodic amorphous cells with no surface, which a learned potential quenched or annealed and DFT relaxed. The learned potential PET-MAD searched the bonds, and r²SCAN+rVV10 repeated a few. The other methods are single points at its structures. A molecule H–Y splits across a bond M–X, to give M–Y and X–H. It reacts, with no second one to help it, and energies have no zero-point term. A top is a path's highest saddle, and its barrier counts from the lowest minimum found before it, inside the film. A lowest value is among the few bonds that DFT repeated, and a typical one is a mean over about three near the potential's median. Energies over the free gas include the strain of making room in a cell of fixed volume, which a surface would spare, and which can outweigh the bonds' own energies in a dense film or for a large molecule. At a metal, Y usually ends among several cations, of which M is only one and needn't be the nearest, so a film's different bonds can give much the same products. In a silicate X may have no second Si, so that the reaction there cuts no bridge between two Si. These reactions missed our thin check against measurements: the lowest energies of reaction were about 1.1 eV (530%) too low, the measured ones lay between our lowest and typical ones, and one of three orders was wrong. In small molecules all four functionals put such tops about 0.2 eV (15%) under CCSD(T)'s, so their agreement doesn't bound the error. A typical value is also unsure by about 0.2 eV (11 to 27%), from the choice of bonds. In films with a metal, a harder search moved values by up to 0.4 eV (about half their size), and a large molecule's typical ones by far more."], "members": [{"member": "amorphous SiBCN with 8% H", "r²SCAN+rVV10": 0.79, "r²SCAN": 0.81, "rev-vdW-DF2": 0.84, "PBE0-D3(BJ)": 0.82}, {"member": "amorphous sp²-bonded BN", "r²SCAN+rVV10": 0.37, "r²SCAN": 0.36, "rev-vdW-DF2": 0.37, "PBE0-D3(BJ)": 0.31}], "agreement": {"margin": 0.1, "all methods": {"on_each_member's_sign": {"agree": 2, "disagree": 0}, "on_each_pair's_order": {"agree": 1, "disagree": 0}}, "r²SCAN against r²SCAN+rVV10": {"on_each_member's_sign": {"agree": 2, "disagree": 0}, "on_each_pair's_order": {"agree": 1, "disagree": 0}, "mean_difference": 0.005, "mean_absolute_difference_as_percent_of_the_mean_size": 2.6, "mean_absolute_difference_in_changes_between_members_as_percent_of_their_mean_size": 7.1}, "rev-vdW-DF2 against r²SCAN+rVV10": {"on_each_member's_sign": {"agree": 2, "disagree": 0}, "on_each_pair's_order": {"agree": 1, "disagree": 0}, "mean_difference": 0.025, "mean_absolute_difference_as_percent_of_the_mean_size": 4.3, "mean_absolute_difference_in_changes_between_members_as_percent_of_their_mean_size": 11.9}, "PBE0-D3(BJ) against r²SCAN+rVV10": {"on_each_member's_sign": {"agree": 2, "disagree": 0}, "on_each_pair's_order": {"agree": 1, "disagree": 0}, "mean_difference": -0.015, "mean_absolute_difference_as_percent_of_the_mean_size": 7.8, "mean_absolute_difference_in_changes_between_members_as_percent_of_their_mean_size": 21.4}}}, {"quantity": "the lowest energy of reaction, in eV", "methods_and_checks": ["Plane-wave PAW DFT in VASP 6.6.1, at Γ, in periodic amorphous cells with no surface, which a learned potential quenched or annealed and DFT relaxed. The learned potential PET-MAD searched the bonds, and r²SCAN+rVV10 repeated a few. The other methods are single points at its structures. A molecule H–Y splits across a bond M–X, to give M–Y and X–H. It reacts, with no second one to help it, and energies have no zero-point term. A top is a path's highest saddle, and its barrier counts from the lowest minimum found before it, inside the film. A lowest value is among the few bonds that DFT repeated, and a typical one is a mean over about three near the potential's median. Energies over the free gas include the strain of making room in a cell of fixed volume, which a surface would spare, and which can outweigh the bonds' own energies in a dense film or for a large molecule. At a metal, Y usually ends among several cations, of which M is only one and needn't be the nearest, so a film's different bonds can give much the same products. In a silicate X may have no second Si, so that the reaction there cuts no bridge between two Si. These reactions missed our thin check against measurements: the lowest energies of reaction were about 1.1 eV (530%) too low, the measured ones lay between our lowest and typical ones, and one of three orders was wrong. In small molecules all four functionals put such tops about 0.2 eV (15%) under CCSD(T)'s, so their agreement doesn't bound the error. A typical value is also unsure by about 0.2 eV (11 to 27%), from the choice of bonds. In films with a metal, a harder search moved values by up to 0.4 eV (about half their size), and a large molecule's typical ones by far more."], "members": [{"member": "amorphous SiBCN with 8% H", "r²SCAN+rVV10": -1.55, "r²SCAN": -1.45, "rev-vdW-DF2": -1.42, "PBE0-D3(BJ)": -1.62}, {"member": "amorphous sp²-bonded BN", "r²SCAN+rVV10": -2.55, "r²SCAN": -2.46, "rev-vdW-DF2": -2.38, "PBE0-D3(BJ)": -2.67}], "agreement": {"margin": 0.1, "all methods": {"on_each_member's_sign": {"agree": 2, "disagree": 0}, "on_each_pair's_order": {"agree": 1, "disagree": 0}}, "r²SCAN against r²SCAN+rVV10": {"on_each_member's_sign": {"agree": 2, "disagree": 0}, "on_each_pair's_order": {"agree": 1, "disagree": 0}, "mean_difference": 0.095, "mean_absolute_difference_as_percent_of_the_mean_size": 4.6, "mean_absolute_difference_in_changes_between_members_as_percent_of_their_mean_size": 1.0}, "rev-vdW-DF2 against r²SCAN+rVV10": {"on_each_member's_sign": {"agree": 2, "disagree": 0}, "on_each_pair's_order": {"agree": 1, "disagree": 0}, "mean_difference": 0.15, "mean_absolute_difference_as_percent_of_the_mean_size": 7.3, "mean_absolute_difference_in_changes_between_members_as_percent_of_their_mean_size": 4.0}, "PBE0-D3(BJ) against r²SCAN+rVV10": {"on_each_member's_sign": {"agree": 2, "disagree": 0}, "on_each_pair's_order": {"agree": 1, "disagree": 0}, "mean_difference": -0.095, "mean_absolute_difference_as_percent_of_the_mean_size": 4.6, "mean_absolute_difference_in_changes_between_members_as_percent_of_their_mean_size": 5.0}}}, {"quantity": "a typical top over the free gas, in eV", "methods_and_checks": ["Plane-wave PAW DFT in VASP 6.6.1, at Γ, in periodic amorphous cells with no surface, which a learned potential quenched or annealed and DFT relaxed. The learned potential PET-MAD searched the bonds, and r²SCAN+rVV10 repeated a few. The other methods are single points at its structures. A molecule H–Y splits across a bond M–X, to give M–Y and X–H. It reacts, with no second one to help it, and energies have no zero-point term. A top is a path's highest saddle, and its barrier counts from the lowest minimum found before it, inside the film. A lowest value is among the few bonds that DFT repeated, and a typical one is a mean over about three near the potential's median. Energies over the free gas include the strain of making room in a cell of fixed volume, which a surface would spare, and which can outweigh the bonds' own energies in a dense film or for a large molecule. At a metal, Y usually ends among several cations, of which M is only one and needn't be the nearest, so a film's different bonds can give much the same products. In a silicate X may have no second Si, so that the reaction there cuts no bridge between two Si. These reactions missed our thin check against measurements: the lowest energies of reaction were about 1.1 eV (530%) too low, the measured ones lay between our lowest and typical ones, and one of three orders was wrong. In small molecules all four functionals put such tops about 0.2 eV (15%) under CCSD(T)'s, so their agreement doesn't bound the error. A typical value is also unsure by about 0.2 eV (11 to 27%), from the choice of bonds. In films with a metal, a harder search moved values by up to 0.4 eV (about half their size), and a large molecule's typical ones by far more."], "members": [{"member": "amorphous SiBCN with 8% H", "note": "It's over 3 bonds. M and X stay bonded at 1 of them.", "r²SCAN+rVV10": 1.83, "r²SCAN": 1.94, "rev-vdW-DF2": 1.83, "PBE0-D3(BJ)": 1.73}, {"member": "amorphous sp²-bonded BN", "note": "It's over 3 bonds. M and X stay bonded at 2 of them.", "r²SCAN+rVV10": 1.94, "r²SCAN": 2.04, "rev-vdW-DF2": 1.92, "PBE0-D3(BJ)": 1.82}], "agreement": {"margin": 0.1, "all methods": {"on_each_member's_sign": {"agree": 2, "disagree": 0}, "on_each_pair's_order": {"agree": 0, "disagree": 0, "too_close_to_tell": 1}}, "r²SCAN against r²SCAN+rVV10": {"on_each_member's_sign": {"agree": 2, "disagree": 0}, "on_each_pair's_order": {"agree": 0, "disagree": 0, "too_close_to_tell": 1}, "mean_difference": 0.105, "mean_absolute_difference_as_percent_of_the_mean_size": 5.6, "mean_absolute_difference_in_changes_between_members_as_percent_of_their_mean_size": 9.1}, "rev-vdW-DF2 against r²SCAN+rVV10": {"on_each_member's_sign": {"agree": 2, "disagree": 0}, "on_each_pair's_order": {"agree": 0, "disagree": 0, "too_close_to_tell": 1}, "mean_difference": -0.01, "mean_absolute_difference_as_percent_of_the_mean_size": 0.5, "mean_absolute_difference_in_changes_between_members_as_percent_of_their_mean_size": 18.2}, "PBE0-D3(BJ) against r²SCAN+rVV10": {"on_each_member's_sign": {"agree": 2, "disagree": 0}, "on_each_pair's_order": {"agree": 0, "disagree": 0, "too_close_to_tell": 1}, "mean_difference": -0.11, "mean_absolute_difference_as_percent_of_the_mean_size": 5.8, "mean_absolute_difference_in_changes_between_members_as_percent_of_their_mean_size": 18.2}}}, {"quantity": "a typical barrier, in eV", "methods_and_checks": ["Plane-wave PAW DFT in VASP 6.6.1, at Γ, in periodic amorphous cells with no surface, which a learned potential quenched or annealed and DFT relaxed. The learned potential PET-MAD searched the bonds, and r²SCAN+rVV10 repeated a few. The other methods are single points at its structures. A molecule H–Y splits across a bond M–X, to give M–Y and X–H. It reacts, with no second one to help it, and energies have no zero-point term. A top is a path's highest saddle, and its barrier counts from the lowest minimum found before it, inside the film. A lowest value is among the few bonds that DFT repeated, and a typical one is a mean over about three near the potential's median. Energies over the free gas include the strain of making room in a cell of fixed volume, which a surface would spare, and which can outweigh the bonds' own energies in a dense film or for a large molecule. At a metal, Y usually ends among several cations, of which M is only one and needn't be the nearest, so a film's different bonds can give much the same products. In a silicate X may have no second Si, so that the reaction there cuts no bridge between two Si. These reactions missed our thin check against measurements: the lowest energies of reaction were about 1.1 eV (530%) too low, the measured ones lay between our lowest and typical ones, and one of three orders was wrong. In small molecules all four functionals put such tops about 0.2 eV (15%) under CCSD(T)'s, so their agreement doesn't bound the error. A typical value is also unsure by about 0.2 eV (11 to 27%), from the choice of bonds. In films with a metal, a harder search moved values by up to 0.4 eV (about half their size), and a large molecule's typical ones by far more."], "members": [{"member": "amorphous SiBCN with 8% H", "note": "It's over 3 bonds. M and X stay bonded at 1 of them.", "r²SCAN+rVV10": 1.98, "r²SCAN": 1.99, "rev-vdW-DF2": 2.0, "PBE0-D3(BJ)": 1.9}, {"member": "amorphous sp²-bonded BN", "note": "It's over 3 bonds. M and X stay bonded at 2 of them.", "r²SCAN+rVV10": 1.59, "r²SCAN": 1.58, "rev-vdW-DF2": 1.58, "PBE0-D3(BJ)": 1.52}], "agreement": {"margin": 0.1, "all methods": {"on_each_member's_sign": {"agree": 2, "disagree": 0}, "on_each_pair's_order": {"agree": 1, "disagree": 0}}, "r²SCAN against r²SCAN+rVV10": {"on_each_member's_sign": {"agree": 2, "disagree": 0}, "on_each_pair's_order": {"agree": 1, "disagree": 0}, "mean_difference": 0.0, "mean_absolute_difference_as_percent_of_the_mean_size": 0.6, "mean_absolute_difference_in_changes_between_members_as_percent_of_their_mean_size": 5.1}, "rev-vdW-DF2 against r²SCAN+rVV10": {"on_each_member's_sign": {"agree": 2, "disagree": 0}, "on_each_pair's_order": {"agree": 1, "disagree": 0}, "mean_difference": 0.005, "mean_absolute_difference_as_percent_of_the_mean_size": 0.8, "mean_absolute_difference_in_changes_between_members_as_percent_of_their_mean_size": 7.7}, "PBE0-D3(BJ) against r²SCAN+rVV10": {"on_each_member's_sign": {"agree": 2, "disagree": 0}, "on_each_pair's_order": {"agree": 1, "disagree": 0}, "mean_difference": -0.075, "mean_absolute_difference_as_percent_of_the_mean_size": 4.2, "mean_absolute_difference_in_changes_between_members_as_percent_of_their_mean_size": 2.6}}}, {"quantity": "a typical energy of reaction, in eV", "methods_and_checks": ["Plane-wave PAW DFT in VASP 6.6.1, at Γ, in periodic amorphous cells with no surface, which a learned potential quenched or annealed and DFT relaxed. The learned potential PET-MAD searched the bonds, and r²SCAN+rVV10 repeated a few. The other methods are single points at its structures. A molecule H–Y splits across a bond M–X, to give M–Y and X–H. It reacts, with no second one to help it, and energies have no zero-point term. A top is a path's highest saddle, and its barrier counts from the lowest minimum found before it, inside the film. A lowest value is among the few bonds that DFT repeated, and a typical one is a mean over about three near the potential's median. Energies over the free gas include the strain of making room in a cell of fixed volume, which a surface would spare, and which can outweigh the bonds' own energies in a dense film or for a large molecule. At a metal, Y usually ends among several cations, of which M is only one and needn't be the nearest, so a film's different bonds can give much the same products. In a silicate X may have no second Si, so that the reaction there cuts no bridge between two Si. These reactions missed our thin check against measurements: the lowest energies of reaction were about 1.1 eV (530%) too low, the measured ones lay between our lowest and typical ones, and one of three orders was wrong. In small molecules all four functionals put such tops about 0.2 eV (15%) under CCSD(T)'s, so their agreement doesn't bound the error. A typical value is also unsure by about 0.2 eV (11 to 27%), from the choice of bonds. In films with a metal, a harder search moved values by up to 0.4 eV (about half their size), and a large molecule's typical ones by far more."], "members": [{"member": "amorphous SiBCN with 8% H", "note": "It's over 3 bonds. M and X stay bonded at 1 of them.", "r²SCAN+rVV10": 0.2, "r²SCAN": 0.3, "rev-vdW-DF2": 0.3, "PBE0-D3(BJ)": 0.07}, {"member": "amorphous sp²-bonded BN", "note": "It's over 3 bonds. M and X stay bonded at 2 of them.", "r²SCAN+rVV10": 0.45, "r²SCAN": 0.55, "rev-vdW-DF2": 0.49, "PBE0-D3(BJ)": 0.33}], "agreement": {"margin": 0.1, "all methods": {"on_each_member's_sign": {"agree": 1, "disagree": 0, "too_close_to_tell": 1}, "on_each_pair's_order": {"agree": 1, "disagree": 0}}, "r²SCAN against r²SCAN+rVV10": {"on_each_member's_sign": {"agree": 2, "disagree": 0}, "on_each_pair's_order": {"agree": 1, "disagree": 0}, "mean_difference": 0.1, "mean_absolute_difference_as_percent_of_the_mean_size": 30.8, "mean_absolute_difference_in_changes_between_members_as_percent_of_their_mean_size": 0.0}, "rev-vdW-DF2 against r²SCAN+rVV10": {"on_each_member's_sign": {"agree": 2, "disagree": 0}, "on_each_pair's_order": {"agree": 1, "disagree": 0}, "mean_difference": 0.07, "mean_absolute_difference_as_percent_of_the_mean_size": 21.5, "mean_absolute_difference_in_changes_between_members_as_percent_of_their_mean_size": 24.0}, "PBE0-D3(BJ) against r²SCAN+rVV10": {"on_each_member's_sign": {"agree": 1, "disagree": 0, "too_close_to_tell": 1}, "on_each_pair's_order": {"agree": 1, "disagree": 0}, "mean_difference": -0.125, "mean_absolute_difference_as_percent_of_the_mean_size": 38.5, "mean_absolute_difference_in_changes_between_members_as_percent_of_their_mean_size": 4.0}}}]}